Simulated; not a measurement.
{"formula": "C14H16N2OS", "space_group": "P2_1", "property": "Bader charges", "method": {"name": "r²SCAN+rVV10, with Bader's analysis of the density", "program": "our DFT code", "known_error": "In our tests on over 100 crystals, our DFT code's and VASP's mean charges of an element differed by 0.01 e in the median, and by about 0.3 e at most, in perchlorates, where our DFT code's match a calculation with all the electrons."}, "notes": ["Sites are numbered by element in the order of the structure's list, and are given only where an element's atoms differ by 0.05 e or more.", "A Bader charge is not an oxidation state: in a salt it's usually smaller, and in an alloy it also counts how the atoms share the space.", "Our own script averages the atoms' charges, and gives any maximum of the density on a bond between two like atoms of a non-metal or metalloid to those atoms.", "The remaining notes are on the crystal's structure and ground state.", "In a crystal of molecules, the gap in r²SCAN+rVV10 was typically 35 to 45% narrower than by G₀W₀ in our tests."], "values": {"mean_charges_e": {"C": 0.12, "H": 0.04, "O": -0.72, "N": -0.94, "S": 0.31}, "charges_of_unlike_sites_e": {"C1": -0.04, "C2": -0.06, "C3": -0.04, "C4": -0.03, "C5": -0.05, "C6": 0.46, "C7": -0.04, "C8": 0.67, "C9": 0.03, "C10": 0.03, "C11": 0.52, "C12": -0.28, "C13": 0.47, "C14": -0.02, "H1": 0.06, "H2": 0.05, "H3": 0.05, "H4": 0.06, "H5": 0.04, "H6": 0.05, "H7": 0.08, "H8": 0.0, "H9": 0.11, "H10": 0.0, "H11": 0.13, "H12": 0.01, "H13": 0.03, "H14": 0.0, "H15": 0.01, "H16": 0.01, "N1": -0.64, "N2": -1.25}, "mean_basin_volumes_Å3": {"C": 10.3, "H": 6.7, "O": 11.9, "N": 15.9, "S": 25.6}}, "structure": {"cell": {"a": 8.761, "b": 7.547, "c": 10.435, "beta": 110.31}, "sites": [["C", "2a", 0.0019, 0, 0.2086], ["C", "2a", 0.0313, 0.6713, 0.8416], ["C", "2a", 0.0271, 0.452, 0.6732], ["C", "2a", 0.0936, 0.7963, 0.7745], ["C", "2a", 0.0908, 0.5754, 0.6063], ["C", "2a", 0.1319, 0.9792, 0.8344], ["C", "2a", 0.1235, 0.7474, 0.6568], ["C", "2a", 0.2651, 0.5923, 0.2099], ["C", "2a", 0.281, 0.9813, 0.9636], ["C", "2a", 0.3317, 0.1641, 0.0254], ["C", "2a", 0.3225, 0.1848, 0.5834], ["C", "2a", 0.3716, 0.2371, 0.4782], ["C", "2a", 0.4148, 0.6437, 0.3149], ["C", "2a", 0.4731, 0.15, 0.1603], ["H", "2a", -0.0079, 0.2085, 0.0668], ["H", "2a", -0.0021, 0.3188, 0.6334], ["H", "2a", 0.0501, 0.904, 0.1554], ["H", "2a", 0.1147, 0.538, 0.5145], ["H", "2a", 0.147, 0.0723, 0.7593], ["H", "2a", 0.174, 0.8438, 0.6054], ["H", "2a", 0.197, 0.1831, 0.5776], ["H", "2a", 0.2283, 0.2294, 0.0415], ["H", "2a", 0.2675, 0.5664, 0.1078], ["H", "2a", 0.2577, 0.8939, 0.0388], ["H", "2a", 0.2968, 0.2823, 0.3779], ["H", "2a", 0.3651, 0.2459, 0.9524], ["H", "2a", 0.3809, 0.9214, 0.9387], ["H", "2a", 0.4406, 0.0658, 0.2323], ["H", "2a", 0.4199, 0.5907, 0.8539], ["H", "2a", 0.5095, 0.2794, 0.2082], ["O", "2a", 0.0011, 0.5414, 0.125], ["N", "2a", 0.135, 0.578, 0.2394], ["N", "2a", 0.4423, 0.1327, 0.6998], ["S", "2a", 0.4218, 0.7222, 0.4733]], "relaxed_in": "r²SCAN+rVV10", "starting_structure": "a measured one from the Crystallography Open Database"}, "ground_state": {"method": "r²SCAN+rVV10", "program": "our DFT code", "energy_above_hull_meV_per_atom": 235, "magnetic_order": "none"}, "notes_on_the_results": {"notes": ["The remaining notes are on the crystal's structure and ground state.", "Its volume ends 8% smaller than in the measured structure from which it began. The calculation leaves out thermal and zero-point expansion."]}, "run_times": {"this_property": ["Our DFT code, r²SCAN+rVV10 single point with Bader charges (68 atoms, 72 k-points): 42 s on 16 vCPUs (AMD EPYC)."]}}